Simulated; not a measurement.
{"formula": "Zr3NiIr2In2Al", "space_group": "Amm2", "property": "electric field gradients and quadrupole couplings", "method": {"name": "r²SCAN", "program": "our DFT code", "known_error": "These runs use's own PAW data, which differ from the ground state's."}, "notes": ["The gradients are for atoms at rest. Vzz is the tensor's principal value of largest size. A coupling is the size of eQVzz/h, for the isotope's tabulated quadrupole moment Q (Stone, IAEA, INDC(NDS)-0833, 2021). A site's number counts its element's sites in the structure's order.", "Spin–orbit coupling is left out, which can move the gradients at and beside Ir and In. In our tests it moved some heavy elements' by next to nothing, and Bi's in Bi₂Se₃ by over half."], "caution": "Some of these results are doubtful; see the notes after them.", "values": {"sites": {"Zr1": {"Vzz_1e21_V_per_m2": 9.57, "asymmetry": 0.03, "isotope": "91Zr", "quadrupole_coupling_size_MHz": 40.7, "highest_NQR_line_MHz": 12.2}, "Zr2": {"Vzz_1e21_V_per_m2": 5.75, "asymmetry": 0.24, "isotope": "91Zr", "quadrupole_coupling_size_MHz": 24.5, "highest_NQR_line_MHz": 7.25}, "Ni": {"Vzz_1e21_V_per_m2": 3.26, "asymmetry": 0.22, "isotope": "61Ni", "quadrupole_coupling_size_MHz": 12.8, "highest_NQR_line_MHz": 6.43}, "Ir": {"Vzz_1e21_V_per_m2": 41.2, "asymmetry": 0.34, "Vzz_axis": "along a", "isotope": "191Ir", "quadrupole_coupling_size_MHz": 813, "highest_NQR_line_MHz": 415}, "In": {"Vzz_1e21_V_per_m2": 7.77, "asymmetry": 0.5, "isotope": "115In", "quadrupole_coupling_size_MHz": 145, "highest_NQR_line_MHz": 23.7}, "Al": {"Vzz_1e21_V_per_m2": 0.75, "asymmetry": 0.04, "isotope": "27Al", "quadrupole_coupling_size_MHz": 2.65, "highest_NQR_line_MHz": 0.795}}}, "structure": {"cell": {"a": 3.37, "b": 12.903, "c": 7.427}, "sites": [["Zr", "2a", 0, 0, 0], ["Zr", "4d", 0, 0.1963, 0.384], ["Ni", "2a", 0, 0, 0.5613], ["Ir", "4e", 0.5, 0.1624, 0.0986], ["In", "4e", 0.5, 0.127, 0.7174], ["Al", "2b", 0.5, 0, 0.3293]], "relaxed_in": "r²SCAN", "starting_structure": "a calculated one from the Open Quantum Materials Database"}, "ground_state": {"method": "r²SCAN", "program": "our DFT code", "energy_above_hull_meV_per_atom": 0, "magnetic_order": "none"}, "notes_on_the_results": {"notes": ["By Löwdin's projections in our DFT code, Ir's d orbitals hold 8.02 electrons, and dxy + dx²−y² − (dxz + dyz)/2 − dz² is +0.06, with z along the axis of Vzz. These counts move charge from anions to cations, so they compare only between sites with like neighbours, and to about 0.03 electron. A positive imbalance makes Vzz more positive, but uneven p orbitals, which aren't counted, often outweigh it.", "The gradient at Ir is less sure than the known error says.", "The gradient at Ni is less sure than the known error says. In our repeats of gradients over 0.3 × 10²¹ V/m² that passed our other checks, our DFT code's and VASP's sizes differed by over a quarter at 17 of 48 sites of Ni, against 4% of the sites of most other elements.", "At Zr1, Zr2, Ni, In and Al, a coarser mesh of k-points may change the gradient by up to a quarter, or by 0.04 × 10²¹ V/m² where it is small."]}, "run_times": {"this_property": ["Our DFT code, r²SCAN single point with electric field gradients (9 atoms, 2,496 k-points): 4.6 min on 4 vCPUs (Intel Xeon).", "Our DFT code, r²SCAN single point with electric field gradients on a coarser k-mesh as a check (9 atoms, 1,200 k-points): 60 s on 4 vCPUs (Intel Xeon).", "Our DFT code, r²SCAN single point (9 atoms, 600 k-points): 90 s on 4 vCPUs (Intel Xeon).", "Together these used 28 vCPU-minutes."]}}